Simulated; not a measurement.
{"formula": "C12H38B4N2O6", "space_group": "P-1", "property": "electric field gradients and quadrupole couplings", "method": {"name": "r²SCAN+rVV10", "program": "dft", "known_error": "In our tests on 74 crystals, 83 quadrupole couplings of various elements lay typically 10% from the measured ones, and within 25% four times in five, though small ones can be far off."}, "notes": ["The gradients are for atoms at rest. Vzz is the tensor's principal value of largest size. A coupling is the size of eQVzz/h, for the isotope's tabulated quadrupole moment Q (Stone, IAEA, INDC(NDS)-0833, 2021). A site's number counts its element's sites in the structure's order.", "Our tests had no ²H, and no ¹⁴N in a molecule. Where water or a CH₃, NH₃ or NH₄ group turns, a measured coupling is an average, and can be far smaller.", "The remaining notes are on the crystal's structure and ground state.", "In a crystal of molecules, the gap in r²SCAN+rVV10 was typically 35 to 45% narrower than by G₀W₀ in our tests."], "caution": "Some of these results are doubtful; see the notes after them.", "values": {"sites": {"C1": {"Vzz_1e21_V_per_m2": 3.94, "asymmetry": 0.1}, "C2": {"Vzz_1e21_V_per_m2": 3.71, "asymmetry": 0.14}, "C3": {"Vzz_1e21_V_per_m2": 3.73, "asymmetry": 0.12}, "C4": {"Vzz_1e21_V_per_m2": 3.9, "asymmetry": 0.12}, "C5": {"Vzz_1e21_V_per_m2": 3.87, "asymmetry": 0.09}, "C6": {"Vzz_1e21_V_per_m2": 3.5, "asymmetry": 0.12}, "H1": {"Vzz_1e21_V_per_m2": 2.59, "asymmetry": 0.07, "isotope": "2H", "quadrupole_coupling_size_MHz": 0.179, "highest_NQR_line_MHz": 0.137}, "H2": {"Vzz_1e21_V_per_m2": 3.26, "asymmetry": 0.09, "isotope": "2H", "quadrupole_coupling_size_MHz": 0.225, "highest_NQR_line_MHz": 0.174}, "H3": {"Vzz_1e21_V_per_m2": 1.97, "asymmetry": 0.02, "isotope": "2H", "quadrupole_coupling_size_MHz": 0.136, "highest_NQR_line_MHz": 0.103}, "H4": {"Vzz_1e21_V_per_m2": 2.66, "asymmetry": 0.07, "isotope": "2H", "quadrupole_coupling_size_MHz": 0.184, "highest_NQR_line_MHz": 0.141}, "H5": {"Vzz_1e21_V_per_m2": 2.56, "asymmetry": 0.09, "isotope": "2H", "quadrupole_coupling_size_MHz": 0.177, "highest_NQR_line_MHz": 0.137}, "H6": {"Vzz_1e21_V_per_m2": 2.6, "asymmetry": 0.08, "isotope": "2H", "quadrupole_coupling_size_MHz": 0.179, "highest_NQR_line_MHz": 0.138}, "H7": {"Vzz_1e21_V_per_m2": 2.61, "asymmetry": 0.08, "isotope": "2H", "quadrupole_coupling_size_MHz": 0.181, "highest_NQR_line_MHz": 0.139}, "H8": {"Vzz_1e21_V_per_m2": 3.18, "asymmetry": 0.08, "isotope": "2H", "quadrupole_coupling_size_MHz": 0.22, "highest_NQR_line_MHz": 0.169}, "H9": {"Vzz_1e21_V_per_m2": 2.6, "asymmetry": 0.09, "isotope": "2H", "quadrupole_coupling_size_MHz": 0.18, "highest_NQR_line_MHz": 0.139}, "H10": {"Vzz_1e21_V_per_m2": 2.6, "asymmetry": 0.07, "isotope": "2H", "quadrupole_coupling_size_MHz": 0.18, "highest_NQR_line_MHz": 0.138}, "H11": {"Vzz_1e21_V_per_m2": 1.94, "asymmetry": 0.01, "isotope": "2H", "quadrupole_coupling_size_MHz": 0.134, "highest_NQR_line_MHz": 0.101}, "H12": {"Vzz_1e21_V_per_m2": 1.94, "asymmetry": 0.01, "isotope": "2H", "quadrupole_coupling_size_MHz": 0.134, "highest_NQR_line_MHz": 0.101}, "H13": {"Vzz_1e21_V_per_m2": 2.63, "asymmetry": 0.06, "isotope": "2H", "quadrupole_coupling_size_MHz": 0.182, "highest_NQR_line_MHz": 0.139}, "H14": {"Vzz_1e21_V_per_m2": 2.61, "asymmetry": 0.08, "isotope": "2H", "quadrupole_coupling_size_MHz": 0.18, "highest_NQR_line_MHz": 0.139}, "H15": {"Vzz_1e21_V_per_m2": -1.17, "asymmetry": 0.15, "isotope": "2H", "quadrupole_coupling_size_MHz": 0.081, "highest_NQR_line_MHz": 0.063}, "H16": {"Vzz_1e21_V_per_m2": 2.57, "asymmetry": 0.08, "isotope": "2H", "quadrupole_coupling_size_MHz": 0.178, "highest_NQR_line_MHz": 0.137}, "H17": {"Vzz_1e21_V_per_m2": 2.59, "asymmetry": 0.08, "isotope": "2H", "quadrupole_coupling_size_MHz": 0.179, "highest_NQR_line_MHz": 0.138}, "H18": {"Vzz_1e21_V_per_m2": 2.61, "asymmetry": 0.08, "isotope": "2H", "quadrupole_coupling_size_MHz": 0.18, "highest_NQR_line_MHz": 0.139}, "H19": {"Vzz_1e21_V_per_m2": 1.97, "asymmetry": 0.01, "isotope": "2H", "quadrupole_coupling_size_MHz": 0.136, "highest_NQR_line_MHz": 0.102}, "B1": {"Vzz_1e21_V_per_m2": -1.97, "asymmetry": 0.88, "Vzz_axis": "at 29° to the line to its nearest atom, an H", "isotope": "11B", "quadrupole_coupling_size_MHz": 1.93, "highest_NQR_line_MHz": 1.08}, "B2": {"Vzz_1e21_V_per_m2": -1.87, "asymmetry": 0.71, "Vzz_axis": "at 30° to the line to its nearest atom, an H", "isotope": "11B", "quadrupole_coupling_size_MHz": 1.83, "highest_NQR_line_MHz": 0.989}, "O1": {"Vzz_1e21_V_per_m2": -19.1, "asymmetry": 0.83, "isotope": "17O", "quadrupole_coupling_size_MHz": 11.8, "highest_NQR_line_MHz": 3.22}, "O2": {"Vzz_1e21_V_per_m2": -18.9, "asymmetry": 0.89, "isotope": "17O", "quadrupole_coupling_size_MHz": 11.7, "highest_NQR_line_MHz": 3.16}, "O3": {"Vzz_1e21_V_per_m2": -19.0, "asymmetry": 0.83, "isotope": "17O", "quadrupole_coupling_size_MHz": 11.8, "highest_NQR_line_MHz": 3.21}, "N": {"Vzz_1e21_V_per_m2": -4.03, "asymmetry": 0.19, "isotope": "14N", "quadrupole_coupling_size_MHz": 1.99, "highest_NQR_line_MHz": 1.59}}}, "structure": {"cell": {"a": 8.356, "b": 8.286, "c": 8.762, "alpha": 116.97, "beta": 97.39, "gamma": 108.24}, "sites": [["C", "2i", 0.0496, 0.2802, 0.0523], ["C", "2i", 0.1348, 0.7314, 0.991], ["C", "2i", 0.2634, 0.2858, 0.2593], ["C", "2i", 0.29, 0.2494, 0.4115], ["C", "2i", 0.3065, 0.3824, 0.718], ["C", "2i", 0.3108, 0.562, 0.8791], ["H", "2i", 0.0625, 0.1625, 0.9346], ["H", "2i", 0.0692, 0.7178, 0.6422], ["H", "2i", 0.1163, 0.8641, 0.4429], ["H", "2i", 0.1461, 0.4257, 0.0854], ["H", "2i", 0.1714, 0.7458, 0.123], ["H", "2i", 0.1848, 0.1073, 0.3759], ["H", "2i", 0.1961, 0.2463, 0.6869], ["H", "2i", 0.2115, 0.6131, 0.5896], ["H", "2i", 0.2305, 0.8631, 0.9988], ["H", "2i", 0.2945, 0.1831, 0.1469], ["H", "2i", 0.2917, 0.7328, 0.3812], ["H", "2i", 0.2999, 0.0643, 0.8391], ["H", "2i", 0.3536, 0.439, 0.3044], ["H", "2i", 0.3563, 0.5614, 1.0025], ["H", "2i", 0.3626, 0.988, 0.612], ["H", "2i", 0.4061, 0.6994, 0.8952], ["H", "2i", 0.4184, 0.241, 0.4376], ["H", "2i", 0.4308, 0.3664, 0.7465], ["H", "2i", 0.4794, 0.9387, 0.7888], ["B", "2i", 0.2226, 0.8117, 0.4868], ["B", "2i", 0.3402, 0.9397, 0.7368], ["O", "2i", 0.0845, 0.2559, 0.2021], ["O", "2i", 0.1381, 0.5559, 0.8535], ["O", "2i", 0.2868, 0.4089, 0.5685], ["N", "2i", 0.1843, 0.7318, 0.6115]], "relaxed_in": "r²SCAN+rVV10", "starting_structure": "a measured one from the Crystallography Open Database"}, "ground_state": {"method": "r²SCAN+rVV10", "program": "dft", "energy_above_hull_meV_per_atom": 326, "magnetic_order": "none"}, "notes_on_the_results": {"notes": ["By Löwdin's projections, B1's p orbital along the axis of Vzz holds 1.03 electrons, and the two across it 0.66 each on average; B2's p orbital along the axis of Vzz holds 1.03 electrons, and the two across it 0.67 each on average. These counts move charge from anions to cations, so they compare only between sites with like neighbours, and to about 0.03 electron. In our tests such counts followed large changes of a gradient, but not always those of about 10%.", "Where the asymmetry is near 1, Vzz's sign and axis say little.", "The remaining notes are on the crystal's structure and ground state.", "Its volume ends 7% smaller than in the measured structure from which it began. The calculation leaves out thermal and zero-point expansion."]}, "run_times": {"this_property": ["r²SCAN+rVV10 single point with electric field gradients (62 atoms, 96 k-points): 25 s on 16 vCPUs (AMD EPYC).", "r²SCAN+rVV10 single point (62 atoms, 96 k-points): 40 s on 16 vCPUs (AMD EPYC).", "Together these used 17 vCPU-minutes."]}}